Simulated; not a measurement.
{"formula": "Na2Gd2MgSi4O12F2", "space_group": "P2_1/c", "property": "Bader charges", "method": {"name": "r²SCAN, with Bader's analysis of the density", "program": "our DFT code", "known_error": "In our tests on over 100 crystals, our DFT code's and VASP's mean charges of an element differed by 0.01 e in the median, and by about 0.3 e at most, in perchlorates, where our DFT code's match a calculation with all the electrons."}, "notes": ["Sites are numbered by element in the order of the structure's list, and are given only where an element's atoms differ by 0.05 e or more.", "A Bader charge is not an oxidation state: in a salt it's usually smaller, and in an alloy it also counts how the atoms share the space.", "Our own script averages the atoms' charges, and gives any maximum of the density on a bond between two like atoms of a non-metal or metalloid to those atoms.", "The remaining notes are on the crystal's structure and ground state.", "The gap in r²SCAN is typically 20 to 30% too narrow, by our tests.", "r²SCAN can choose the wrong magnetic order, or give one to a crystal that really has none."], "caution": "The crystal's structure or ground state is in some doubt; see the notes after the results.", "values": {"mean_charges_e": {"Na": 0.9, "Gd": 2.25, "Mg": 1.77, "Si": 3.32, "O": -1.64, "F": -0.86}, "charges_of_unlike_sites_e": {"O1": -1.7, "O2": -1.62, "O3": -1.7, "O4": -1.63, "O5": -1.61, "O6": -1.57}, "mean_basin_volumes_Å3": {"Na": 8.9, "Gd": 14.0, "Mg": 4.5, "Si": 2.8, "O": 15.9, "F": 12.8}}, "structure": {"cell": {"a": 5.164, "b": 7.498, "c": 14.364, "beta": 90.23}, "sites": [["Na", "4e", 0.5009, 0.0392, 0.7886], ["Gd", "4e", 0.4855, 0.2291, 0.5428], ["Mg", "2a", 0, 0, 0], ["Si", "4e", 0.0241, 0.7402, 0.814], ["Si", "4e", 0.0373, 0.6291, 0.1148], ["O", "4e", 0.1398, 0.5409, 0.8466], ["O", "4e", 0.1383, 0.238, 0.9463], ["O", "4e", 0.1465, 0.7284, 0.2098], ["O", "4e", 0.1652, 0.6257, 0.3856], ["O", "4e", 0.2856, 0.2426, 0.6865], ["O", "4e", 0.2869, 0.5566, 0.0585], ["F", "4e", 0.3371, 0.5388, 0.5615]], "relaxed_in": "r²SCAN", "starting_structure": "a measured one from the Crystallography Open Database"}, "ground_state": {"method": "r²SCAN", "program": "our DFT code", "energy_above_hull_meV_per_atom": 0, "magnetic_order": "antiferromagnetic", "kind_of_order_is_decided_in_this_method": false}, "notes_on_the_results": {"notes": ["The remaining notes are on the crystal's structure and ground state.", "The magnetic order is undecided, since the lowest states are too close to rank with confidence."]}, "run_times": {"this_property": ["Our DFT code, r²SCAN single point with Bader charges (46 atoms, 72 k-points, spin-polarised): 2.8 min on 16 vCPUs (AMD EPYC)."]}}